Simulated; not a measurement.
{"stack_from_the_bottom_up": "Mo(110) | Al3Lu(111)", "subject": "The electrical resistance and the adhesion of a clean, sharp join of two conductors, as at the floor of a via in a chip's wiring.", "series": ["Sharp joins with Mo(110) (what changes is the other conductor, and with it the match of the lattices)", "Sharp joins with Al3Lu(111) (what changes is the other conductor, and with it the match of the lattices)"], "method": {"structure": "Plane-wave PAW r²SCAN in our DFT code, at 0 K, with a smooth cutoff centred on 450 eV and no spin–orbit coupling. The slab has 170 atoms and 123 Å², with vacuum beyond it and a dipole correction. Its crystals share one plane lattice, at which each bulk was relaxed along the normal. Each lead's outer planes keep that bulk's spacing, and the upper ones move as one block. The rest was relaxed with 8 k-points in the plane and 0.2 eV of Gaussian smearing, without spin.", "search": "The learned potentials PET-MAD-XS and PET-MAD proposed forms, in 360 relaxations and short anneals. Those varied each crystal's translation and twin, and the number of each lead's atoms at its face (by whole formula units), which come from or go to its bulk. 2 of 2 independent searches ended within 0.01 J/m² of PET-MAD's lowest. r²SCAN relaxed 3 forms, and the lowest that kept both leads' crystals whole is given. The faces, their terminations and orientation, and the repeat were chosen, and not searched. The interfaces were kept sharp, so mixing and reaction weren't tried.", "resistance": "Landauer transmission at zero bias between two semi-infinite perfect crystals, from plane-wave PAW DFT in our DFT code, in r²SCAN, PBEsol and LAK (the meta-GGA of Lebeda, Aschebrock and Kümmel), all on one structure. The junction's potential comes from a slab of 324 atoms, with about 15 Å or more of each crystal, k-points that span 38 Å or more, a Gaussian smearing of 0.1 eV and no search for lower electronic states. Each crystal's potential comes from a bulk run of its own. The plane waves fade out smoothly around 450 eV in r²SCAN, 300 eV in PBEsol and 570 eV in LAK. The conductance per area, G, is averaged over the electrons' energies at 300 K, with the atoms at rest, and is summed over 42 inequivalent k-points in r²SCAN, on a fixed mesh of 10×8. With G₁ and G₂ the perfect crystals' ballistic conductances, the specific resistance is 1/G − (1/G₁ + 1/G₂)/2, a formula that takes the arriving electrons' directions to be randomised. 1 fΩ m² is 10⁻¹⁵ Ω m².", "adhesion": "The work of adhesion parts two materials. A bare lead is left with a perfect, pure face, for which any atoms come from or go to its bulk. Each half keeps the stack's plane lattice, and was shaken and relaxed by r²SCAN, with no search for reconstructions. The energies are single points with 16 k-points and 0.15 eV of smearing, extrapolated to none, each with a search for lower electronic states, which tries other magnetic orders in r²SCAN only. PBEsol and RPBE use r²SCAN's structures, scaled evenly to their own mean volume of the two leads."}, "checks_and_errors": {"resistance": "This method missed its lab check. On sharp joins of 27 pairs of elemental metals, the main method differed from the resistances measured in cold, mostly sputtered multilayers by a factor of 1.8 on average, with 16 too high, and several off by over threefold. A magnet counted by a quarter of the sum of its two spins' resistances. Without the 4 pairs that mix most in those samples the mean factor was 1.6. Where two pairs' measurements differ by over 75%, it ordered them rightly 83% of the time. Through a layer of h-BN it was many orders of magnitude under the one measurement, whose transferred sheet may not have been in clean contact. We found no usable measurement for a conducting liner, a residue or a compound's join. As a second code, SIESTA with TBtrans repeated 88 of our smaller junctions in PBEsol, on the same structures and by the same formula. Of those, 53 had a liner or residue, and 81 were drawn at random. It gave no result on 2 more. It hadn't finished 2 more. Our DFT code's whole resistance differed from SIESTA's by a median 1.9%, and by at most 17%.", "adhesion": "Works of adhesion missed our lab check, on 12 similar pairs, nearly all with Cu. Clean cells at 0 K differed from the measurements, most of which were made hot, by 99% of their size on average (10 too high).", "our_tests_of_these_stacks": "In 12 stacks, longer leads with refined k-points moved the resistance by under 4%, but by 9% through graphene. In eight, denser k-points moved the work by under 1%. Relaxing 4 Å more of each lead moved the work by up to 3%, and the resistance by up to 4% in six joins and by 5, 9 and 21% through three crystalline films. In 12 joins drawn at random, a search of twice the effort from another seed found a form over 0.01 J/m² lower once, by 0.02 J/m². Another orientation can change both values far more. ", "limits": "A real join is often rough, mixed or contaminated. A small repeat has no widely spaced misfit dislocations, and fixes the crystals' orientation and strain."}, "layers_in_r²SCAN": {"lower Mo": {"crystal": "bcc", "surface_cells": 18, "principal_strains_in_the_plane_percent": [-0.3, -2.2], "strain_along_the_normal_percent": 1.3}, "upper Al3Lu": {"crystal": "L12", "surface_cells": 4, "principal_strains_in_the_plane_percent": [2.3, 0.3], "strain_along_the_normal_percent": -0.5, "least_angle_between_its_closest_rows_and_those_of_the_crystal_below_deg": 0}, "atoms_added_to_the_lower_and_the_upper_lead's_perfect_face": [0, 0]}, "resistance": {"by_method": {"r²SCAN": {"specific_resistance_fOhm_m2": 1.63, "conductance_per_fOhm_m2": 0.3366, "perfect_crystal's_ballistic_conductance_per_fOhm_m2": {"lower Mo": 1.19, "upper Al3Lu": 0.545}, "percent_of_channels_reflected": {"lower Mo": 71.7, "upper Al3Lu": 38.3}, "percent_that_must_reflect_for_want_of_a_channel_at_the_same_wavevector_of_this_cell": {"lower Mo": 54.0, "upper Al3Lu": 0.0}, "change_in_the_resistance_on_every_other_k_point_percent": -0.5}, "PBEsol": {"specific_resistance_fOhm_m2": 1.58, "conductance_per_fOhm_m2": 0.3496, "perfect_crystal's_ballistic_conductance_per_fOhm_m2": {"lower Mo": 1.23, "upper Al3Lu": 0.569}, "percent_of_channels_reflected": {"lower Mo": 71.6, "upper Al3Lu": 38.5}, "percent_that_must_reflect_for_want_of_a_channel_at_the_same_wavevector_of_this_cell": {"lower Mo": 54.0, "upper Al3Lu": 0.0}, "change_in_the_resistance_on_every_other_k_point_percent": -0.7}, "LAK": {"specific_resistance_fOhm_m2": 1.68, "conductance_per_fOhm_m2": 0.3289, "perfect_crystal's_ballistic_conductance_per_fOhm_m2": {"lower Mo": 1.15, "upper Al3Lu": 0.543}, "percent_of_channels_reflected": {"lower Mo": 71.3, "upper Al3Lu": 39.4}, "percent_that_must_reflect_for_want_of_a_channel_at_the_same_wavevector_of_this_cell": {"lower Mo": 53.0, "upper Al3Lu": 0.0}, "change_in_the_resistance_on_every_other_k_point_percent": -0.6}}, "range_across_methods_as_percent_of_their_mean": 6.6, "what_it_adds_to_a_via_of_10_by_10_nm_in_r²SCAN_ohm": 16.3, "specific_resistance_if_the_join_scattered_every_electron_at_random_from_r²SCAN's_leads_fOhm_m2": 1.34}, "adhesion": {"lower Mo | upper Al3Lu": {"work_of_adhesion_J_m2": {"r²SCAN": 3.71, "PBEsol": 3.88, "RPBE": 3.16}, "work_functions_of_the_parted_faces_in_r²SCAN_eV": {"lower half": 4.63, "upper half": 4.19}}}, "with_copper_for_comparison": {"Cu(111) | Mo(110)": {"specific_resistance_fOhm_m2": {"r²SCAN": 1.46, "PBEsol": 1.39, "LAK": 1.53}, "work_of_adhesion_J_m2": {"r²SCAN": 3.58, "PBEsol": 3.82, "RPBE": 2.85}}, "Cu(111) | Al3Lu(111)": {"specific_resistance_fOhm_m2": {"r²SCAN": 1.43, "PBEsol": 1.37, "LAK": 1.44}, "work_of_adhesion_J_m2": {"r²SCAN": 2.59, "PBEsol": 2.74, "RPBE": 1.99}}}, "bonds_and_charges_in_r²SCAN": {"lower Mo | upper Al3Lu": {"spacing_of_the_two_first_layers_A": 2.32, "their_ranges_of_heights_A": [0.14, 0.27], "pairs_of_the_two_materials": {"Mo-Al": {"shortest_A": 2.67, "within_3.19_A": {"per_nm2": 29.2, "mean_A": 2.82}}, "Mo-Lu": {"shortest_A": 2.86, "within_3.48_A": {"per_nm2": 11.4, "mean_A": 3.08}}}, "atoms_at_the_interface": {"lower Mo": {"Mo": {"atoms": 18, "mean_bader_charge_e": -0.3}}, "upper Al3Lu": {"Lu": {"atoms": 4, "mean_bader_charge_e": 1.22}, "Al": {"atoms": 12, "mean_bader_charge_e": 0.04}}}}, "the leads' deeper relaxed planes": {"lower Mo": {"Mo": {"atoms": 36, "mean_bader_charge_e": 0.02}}, "upper Al3Lu": {"Lu": {"atoms": 8, "mean_bader_charge_e": 1.2}, "Al": {"atoms": 24, "mean_bader_charge_e": -0.42}}}, "net_bader_charge_e_per_nm2": {"lower Mo": -4.1, "upper Al3Lu": 4.1}}, "structure": {"about": "The relaxed slab. Its first 36 atoms and its next 32 are perfect crystal, which the lower and the upper lead continue.", "cell_A": [[10.3198, 0.0, 0.0], [-0.2375, 11.9288, 0.0], [0.0, 0.0, 34.0]], "atoms_A": [["Mo", 5.68, 2.651, 8.756], ["Mo", 6.201, 5.302, 8.756], ["Mo", 6.722, 7.952, 8.756], ["Mo", 7.242, 10.603, 8.756], ["Mo", 8.0, 1.325, 8.756], ["Mo", 8.521, 3.976, 8.756], ["Mo", 9.041, 6.627, 8.756], ["Mo", 9.562, 9.278, 8.756], ["Mo", 0.0, 0.0, 8.756], ["Mo", 0.521, 2.651, 8.756], ["Mo", 1.041, 5.302, 8.756], ["Mo", 1.562, 7.952, 8.756], ["Mo", 2.082, 10.603, 8.756], ["Mo", 2.84, 1.325, 8.756], ["Mo", 3.361, 3.976, 8.756], ["Mo", 3.881, 6.627, 8.756], ["Mo", 4.402, 9.278, 8.756], ["Mo", 5.16, 0.0, 8.756], ["Mo", 7.101, 3.314, 6.5], ["Mo", 7.621, 5.964, 6.5], ["Mo", 8.142, 8.615, 6.5], ["Mo", 8.662, 11.266, 6.5], ["Mo", 9.42, 1.988, 6.5], ["Mo", 9.941, 4.639, 6.5], ["Mo", 0.142, 7.29, 6.5], ["Mo", 0.662, 9.941, 6.5], ["Mo", 1.42, 0.663, 6.5], ["Mo", 1.941, 3.314, 6.5], ["Mo", 2.461, 5.964, 6.5], ["Mo", 2.982, 8.615, 6.5], ["Mo", 3.502, 11.266, 6.5], ["Mo", 4.26, 1.988, 6.5], ["Mo", 4.781, 4.639, 6.5], ["Mo", 5.301, 7.29, 6.5], ["Mo", 5.822, 9.941, 6.5], ["Mo", 6.58, 0.663, 6.5], ["Lu", 1.817, 10.771, 25.101], ["Lu", 7.155, 1.824, 25.101], ["Lu", 1.936, 4.806, 25.101], ["Lu", 7.037, 7.789, 25.101], ["Al", 1.995, 1.824, 25.101], ["Al", 7.096, 4.806, 25.101], ["Al", 1.877, 7.789, 25.101], ["Al", 6.977, 10.771, 25.101], ["Al", 9.765, 0.333, 25.101], ["Al", 4.546, 3.315, 25.101], ["Al", 9.646, 6.297, 25.101], ["Al", 4.427, 9.28, 25.101], ["Al", 4.605, 0.333, 25.101], ["Al", 9.706, 3.315, 25.101], ["Al", 4.486, 6.297, 25.101], ["Al", 9.587, 9.28, 25.101], ["Lu", 5.257, 10.772, 27.49], ["Lu", 0.276, 1.825, 27.49], ["Lu", 5.376, 4.808, 27.49], ["Lu", 0.157, 7.79, 27.49], ["Al", 5.435, 1.825, 27.49], ["Al", 0.216, 4.808, 27.49], ["Al", 5.317, 7.79, 27.49], ["Al", 0.097, 10.772, 27.49], ["Al", 2.885, 0.334, 27.49], ["Al", 7.986, 3.317, 27.49], ["Al", 2.766, 6.299, 27.49], ["Al", 7.867, 9.281, 27.49], ["Al", 8.045, 0.334, 27.49], ["Al", 2.826, 3.317, 27.49], ["Al", 7.926, 6.299, 27.49], ["Al", 2.707, 9.281, 27.49], ["Mo", 1.379, 0.638, 15.48], ["Mo", 1.903, 3.275, 15.479], ["Mo", 2.541, 6.033, 15.482], ["Mo", 2.989, 8.659, 15.483], ["Mo", 3.488, 11.239, 15.49], ["Mo", 4.228, 1.977, 15.603], ["Mo", 4.786, 4.646, 15.573], ["Mo", 5.324, 7.315, 15.502], ["Mo", 5.827, 9.902, 15.46], ["Mo", 6.509, 0.599, 15.474], ["Mo", 7.12, 3.344, 15.487], ["Mo", 7.665, 5.983, 15.508], ["Mo", 8.167, 8.635, 15.487], ["Mo", 8.621, 11.277, 15.537], ["Mo", 9.366, 1.974, 15.491], ["Mo", 9.988, 4.644, 15.515], ["Mo", 0.181, 7.283, 15.535], ["Mo", 0.647, 9.931, 15.489], ["Mo", 2.847, 1.322, 13.257], ["Mo", 3.373, 3.979, 13.293], ["Mo", 3.885, 6.627, 13.274], ["Mo", 4.404, 9.277, 13.235], ["Mo", 5.156, 0.007, 13.273], ["Mo", 5.674, 2.65, 13.284], ["Mo", 6.196, 5.306, 13.265], ["Mo", 6.729, 7.943, 13.248], ["Mo", 7.245, 10.601, 13.246], ["Mo", 8.001, 1.33, 13.262], ["Mo", 8.52, 3.983, 13.256], ["Mo", 9.055, 6.631, 13.267], ["Mo", 9.561, 9.28, 13.276], ["Mo", -0.009, -0.003, 13.253], ["Mo", 0.522, 2.651, 13.256], ["Mo", 1.043, 5.3, 13.264], ["Mo", 1.553, 7.954, 13.257], ["Mo", 2.078, 10.604, 13.246], ["Mo", 4.26, 1.991, 11.021], ["Mo", 4.781, 4.638, 11.021], ["Mo", 5.307, 7.288, 11.005], ["Mo", 5.821, 9.945, 11.011], ["Mo", 6.575, 0.666, 11.012], ["Mo", 7.1, 3.314, 11.016], ["Mo", 7.623, 5.962, 11.008], ["Mo", 8.142, 8.612, 11.011], ["Mo", 8.664, 11.266, 11.015], ["Mo", 9.416, 1.989, 11.009], ["Mo", 9.944, 4.64, 11.012], ["Mo", 0.141, 7.29, 11.017], ["Mo", 0.662, 9.941, 11.01], ["Mo", 1.418, 0.667, 11.009], ["Mo", 1.939, 3.315, 11.014], ["Mo", 2.465, 5.962, 11.017], ["Mo", 2.983, 8.611, 11.01], ["Mo", 3.498, 11.267, 11.004], ["Lu", 1.918, 10.758, 17.972], ["Lu", 7.284, 1.769, 17.972], ["Lu", 1.827, 4.814, 17.971], ["Lu", 6.942, 7.784, 17.974], ["Al", 2.182, 1.793, 17.789], ["Al", 6.935, 4.796, 17.802], ["Al", 1.815, 7.797, 17.741], ["Al", 7.085, 10.742, 17.732], ["Al", 9.973, 0.351, 17.741], ["Al", 4.558, 3.25, 17.938], ["Al", 9.422, 6.189, 17.782], ["Al", 4.417, 9.253, 17.703], ["Al", 4.768, 0.307, 17.759], ["Al", 9.703, 3.307, 17.814], ["Al", 4.313, 6.339, 17.781], ["Al", 9.572, 9.303, 17.727], ["Lu", 5.293, 10.747, 20.232], ["Lu", 0.315, 1.81, 20.262], ["Lu", 5.339, 4.811, 20.303], ["Lu", 0.125, 7.77, 20.233], ["Al", 5.461, 1.815, 20.301], ["Al", 0.162, 4.793, 20.32], ["Al", 5.257, 7.784, 20.3], ["Al", 0.101, 10.767, 20.265], ["Al", 2.949, 0.357, 20.294], ["Al", 8.001, 3.336, 20.292], ["Al", 2.741, 6.327, 20.273], ["Al", 7.888, 9.306, 20.271], ["Al", 8.095, 0.306, 20.32], ["Al", 2.842, 3.302, 20.303], ["Al", 7.903, 6.262, 20.285], ["Al", 2.714, 9.245, 20.296], ["Lu", 8.711, 10.76, 22.677], ["Lu", 3.725, 1.824, 22.685], ["Lu", 8.804, 4.807, 22.689], ["Lu", 3.587, 7.782, 22.682], ["Al", 8.892, 1.817, 22.695], ["Al", 3.643, 4.802, 22.699], ["Al", 8.756, 7.783, 22.682], ["Al", 3.56, 10.766, 22.69], ["Al", 6.336, 0.317, 22.693], ["Al", 1.098, 3.302, 22.704], ["Al", 6.191, 6.29, 22.707], ["Al", 0.985, 9.267, 22.683], ["Al", 1.178, 0.328, 22.688], ["Al", 6.27, 3.306, 22.696], ["Al", 1.028, 6.303, 22.693], ["Al", 6.142, 9.284, 22.69]]}, "run_times": ["r²SCAN relaxation of a bulk crystal, in our DFT code (1 atoms): 4 s on 8 vCPUs (AMD EPYC).", "r²SCAN relaxation of a bulk crystal, in our DFT code (4 atoms): 24 s on 16 vCPUs (Intel Xeon).", "r²SCAN relaxation of the bulk crystals on their common plane lattice, in our DFT code (4 atoms): 58 s on 16 vCPUs (AMD EPYC).", "search for the stack's forms with the learned potentials PET-MAD-XS and PET-MAD, 2 runs (170 atoms): 530 to 562 s each on 16 vCPUs (AMD EPYC, Intel Xeon).", "r²SCAN relaxation of the stack, in our DFT code, 3 runs (169 to 170 atoms): 30 to 35 s each on one H100.", "r²SCAN single point of a strained bulk crystal, in our DFT code (1 atoms): 88 s on 16 vCPUs (Intel Xeon).", "r²SCAN single point, in our DFT code (170 atoms): 90 s on one H100.", "r²SCAN relaxation of one of the parted halves, in our DFT code, 2 runs (80 to 90 atoms): 182 to 371 s each on 16 vCPUs (Intel Xeon).", "r²SCAN single point, in our DFT code, in which at least one calculation stopped for want of memory: 2,624 s on 16 vCPUs (Intel Xeon).", "r²SCAN single point, in our DFT code (90 atoms): 1,016 s on 32 vCPUs (AMD EPYC).", "PBEsol relaxation of a bulk crystal, in our DFT code (1 atoms): 6 s on 8 vCPUs (AMD EPYC).", "PBEsol relaxation of a bulk crystal, in our DFT code (4 atoms): 20 s on 16 vCPUs (Intel Xeon).", "PBEsol single point, in our DFT code, in which at least one calculation stopped for want of memory: 614 s on 16 vCPUs (Intel Xeon).", "PBEsol single point, in our DFT code (90 atoms): 452 s on 32 vCPUs (Intel Xeon).", "RPBE relaxation of a bulk crystal, in our DFT code (1 atoms): 6 s on 8 vCPUs (AMD EPYC).", "RPBE relaxation of a bulk crystal, in our DFT code (4 atoms): 26 s on 16 vCPUs (Intel Xeon 6975P-C).", "RPBE single point, in our DFT code, in which at least one calculation stopped for want of memory: 170 s on 16 vCPUs (AMD EPYC).", "RPBE single point, in our DFT code, 2 runs (90 to 170 atoms): 46 to 53 s each on one H100.", "r²SCAN single point, in our DFT code (80 atoms): 451 s on 16 vCPUs (Intel Xeon).", "PBEsol single point, in our DFT code (80 atoms): 357 s on 16 vCPUs (AMD EPYC).", "RPBE single point, in our DFT code (80 atoms): 577 s on 16 vCPUs (Intel Xeon).", "PBEsol single point, in our DFT code (170 atoms): 53 s on one H100.", "r²SCAN transmission in our DFT code (324 atoms): 293 s on one H100.", "PBEsol transmission in our DFT code (324 atoms): 208 s on one H100.", "LAK transmission in our DFT code (324 atoms): 498 s on one H100."]}